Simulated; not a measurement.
{"formula": "Li(O2)4", "space_group": "P2/m", "property": "a calculation that gave no result", "of": {"calculation": "spin-polarised G₀W₀", "settings": {"start": "r²SCAN+U"}}, "method": {"name": "spin-polarised G₀W₀, for the crystal as relaxed in r²SCAN+rVV10", "program": "VASP 6.6.1"}, "notes": ["The remaining notes are on the crystal's structure and ground state.", "r²SCAN+rVV10 can give a metal moments that are too large, or that the real one lacks, and can choose the wrong order."], "caution": "The crystal's structure or ground state is in some doubt; see the notes after the results.", "structure": {"cell": {"a": 4.127, "b": 5.707, "c": 4.862, "beta": 113.87}, "sites": [["Li", "1a", 0, 0, 0], ["O", "2m", 0.3346, 0, 0.4492], ["O", "2n", 0.3407, 0.5, 0.4442], ["O", "4o", 0.3366, 0.2509, 0.9455]], "relaxed_in": "r²SCAN+rVV10", "starting_structure": "a calculated one from the Alexandria database"}, "ground_state": {"method": "r²SCAN+rVV10", "program": "our DFT code", "energy_above_hull_meV_per_atom": 50, "magnetic_order": "antiferromagnetic", "kind_of_order_is_decided_in_this_method": false}, "notes_on_the_results": {"notes": ["The crystal has no open d or f shell for a U.", "The remaining notes are on the crystal's structure and ground state.", "The crystal's relaxation began in space group P1 with 9 atoms in the primitive cell, and ended within 0.03 Å of the higher symmetry of space group P2/m.", "Another structure of this formula, one from the Materials Project in space group R-3m, lies 7 meV per atom below the crystal.", "The magnetic order is undecided, since the lowest states are too close to rank with confidence.", "The crystal's O₂ or O₃ groups have unpaired electrons, which r²SCAN+rVV10 spreads into a band. The superoxides of K, Rb and Cs are really insulators (Kováčik et al., 2012, arXiv:1206.1423), and this crystal may well be one too."]}}